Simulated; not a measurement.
{"formula": "Cs2UO2Br4", "space_group": "P2_1/c", "property": "Seebeck coefficient against doping and temperature", "of": {"carriers": "holes"}, "method": {"name": "Boltzmann equation at a constant relaxation time, on r²SCAN's bands with spin–orbit coupling and without rVV10", "program": "The DFT code and BoltzTraP2 26.3.1", "known_error": "In our only tests with gaps over 1 eV in r²SCAN, on three oxides and TiCoSb, whose gaps reach 2.2 eV, it fell short of all 14 measured coefficients, typically by a third. Our checks add no k-points between the lines that a note describes, so a value can occasionally be off by several times what they show, above all where many bands cross near an edge, as in a supercell."}, "notes": ["Each mass is that of one parabolic band with as many holes and the same conductivity or Seebeck coefficient.", "The values without an axis are for grains of all orientations side by side. In so low a symmetry the axes are the conductivity's principal ones, which are found anew at each doping and temperature.", "While one sign of carrier conducts, the coefficient depends on how the relaxation time changes with energy, and not on its length. The second set of values has scattering in proportion to the density of states, which in doped crystals missed measurements by more, nearly always falling short, and sometimes had the wrong sign.", "Doping only moves the Fermi level in the static crystal's bands, which is crude at 10²¹ per cm³. Phonon drag and polarons are left out, and whether the crystal can be so doped or so heated isn't calculated.", "The remaining notes are on the crystal's structure and ground state.", "Where empty 5f levels set the gap, that in r²SCAN+rVV10 can be far narrower than a hybrid functional's, and we haven't tested it against measurement.", "With spin–orbit coupling a gap in r²SCAN+rVV10 is usually too narrow, so it needn't be nearer the real one than the gap without."], "caution": "Some of these results are doubtful; see the notes after them.", "structure": {"cell": {"a": 6.372, "b": 9.68, "c": 9.862, "beta": 104.24}, "sites": [["Cs", "4e", 0.3258, 0.1186, 0.6628], ["U", "2a", 0, 0, 0], ["O", "4e", 0.2134, 0.1002, 0.963], ["Br", "4e", 0.1571, 0.0602, 0.2869], ["Br", "4e", 0.2576, 0.7404, 0.5279]], "relaxed_in": "r²SCAN+rVV10", "starting_structure": "a measured one from the Crystallography Open Database"}, "values": {"net_doping_per_cm3": [1e+18, 1e+19, 1e+20, 1e+21], "seebeck_coefficient_microvolt_per_K": {"300 K": [737, 538, 339, 134], "600 K": [788, 590, 392, 193], "900 K": [823, 625, 426, 229]}, "seebeck_coefficient_with_scattering_by_density_of_states_microvolt_per_K": {"300 K": [757, 559, 360, 158], "600 K": [791, 593, 394, 192], "900 K": [820, 622, 423, 224]}, "seebeck_coefficient_by_axis_microvolt_per_K": {"best conducting": {"300 K": [734, 535, 336, 127], "600 K": [null, null, null, null], "900 K": [null, null, null, null]}, "second": {"300 K": [735, 537, 337, 131], "600 K": [780, 582, 384, 186], "900 K": [822, 623, 425, 231]}, "third": {"300 K": [755, 556, 359, 171], "600 K": [839, 641, 443, 244], "900 K": [850, 652, 453, 248]}}, "conductivity_over_relaxation_time_1e18_per_ohm_m_s": {"300 K": [0.0014, 0.014, 0.14, 1.1], "600 K": [0.00086, 0.0086, 0.085, 0.77], "900 K": [0.00065, 0.0065, 0.065, null]}, "conductivity_over_relaxation_time_by_axis_1e18_per_ohm_m_s": {"best conducting": {"300 K": [0.0023, 0.022, 0.22, 1.9], "600 K": [null, null, null, null], "900 K": [null, null, null, null]}, "second": {"300 K": [0.0014, 0.014, 0.13, 1.1], "600 K": [0.00082, 0.0082, 0.081, 0.72], "900 K": [0.0006, 0.006, 0.06, 0.56]}, "third": {"300 K": [0.00053, 0.0053, 0.052, 0.44], "600 K": [0.00046, 0.0046, 0.046, 0.45], "900 K": [0.00042, 0.0042, 0.042, 0.41]}}, "undoped_seebeck_coefficient_microvolt_per_K": {"900 K": 1059}, "undoped_seebeck_coefficient_with_scattering_by_density_of_states_microvolt_per_K": {"900 K": 1145}, "undoped_seebeck_coefficient_by_axis_microvolt_per_K": {"best conducting": {"900 K": null}, "second": {"900 K": 1033}, "third": {"900 K": 1036}}, "undoped_conductivity_over_relaxation_time_1e18_per_ohm_m_s": {"900 K": 1.2e-05}, "undoped_conductivity_over_relaxation_time_by_axis_1e18_per_ohm_m_s": {"best conducting": {"900 K": null}, "second": {"900 K": 1.1e-05}, "third": {"900 K": 7.7e-06}}, "undoped_carriers_of_each_sign_per_cm3": {"900 K": 1.7e+16}, "fermi_level_below_the_valence_band_top_eV": {"300 K": [-0.18, -0.12, -0.06, 0.0], "600 K": [-0.4, -0.29, -0.17, -0.04], "900 K": [-0.64, -0.46, -0.28, -0.09]}, "conductivity_mass_in_electron_masses": {"300 K": [20, 20, 21, 25], "600 K": [33, 33, 33, 37], "900 K": [43, 43, 44, null]}, "seebeck_mass_in_electron_masses": {"300 K": [6.6, 6.6, 6.5, 5.2], "600 K": [4.9, 4.9, 4.9, 4.5], "900 K": [4.3, 4.3, 4.3, 4.1]}, "highest_power_factor_over_relaxation_time_1e10_W_per_m_K2_s": {"300 K": 2.4, "600 K": 2.9, "900 K": null}, "doping_at_that_power_factor_per_cm3": {"300 K": 5e+20, "600 K": 1e+21, "900 K": null}, "seebeck_coefficient_at_that_power_factor_microvolt_per_K": {"300 K": 200, "600 K": 193, "900 K": null}, "gap_of_these_bands_eV": 1.95}, "ground_state": {"method": "r²SCAN+rVV10", "program": "dft", "energy_above_hull_meV_per_atom": 0, "magnetic_order": "none"}, "notes_on_the_results": {"notes": ["Those differ slightly, which adds to the error of any difference between the runs, and can by itself fail a check.", "The holes are so heavy that they may hop rather than move in bands, which the calculation assumes.", "The bands have a gap of 1.95 eV, against a gap of 2.15 eV without spin–orbit coupling. r²SCAN puts empty f bands too low and filled ones too high, so these results would be unreliable if the narrow f bands of U lay near a band edge, which this calculation doesn't tell.", "Within 0.3 eV of their top, the valence bands have maxima at the zone-boundary point k = (0.5, 0, 0) (one valley), at the zone-boundary point k = (0.5, 0, −0.5) (one valley, 0.09 eV lower), at the zone-boundary point k = (0.5, 0.5, −0.5) (one valley, 0.12 eV lower), at Γ (one valley, 0.27 eV lower) and further off at other points. Here k is in the reciprocal axes of the conventional cell. Valleys with a barrier of under 15 meV between them count as one. Where two bands cross, the interpolation can make the crossing look like a valley.", "The sums count the calculated bands' states within 1.2 eV of the band edges, with BoltzTraP2's limit on the Fermi function's argument (fd._FD_XMAX) set to 60. For the second set, our script finds the mean squared velocity at each energy in bins of 0.005 meV, on up to eight randomly shifted k-meshes.", "BoltzTraP2 interpolated the bands from 144 k-points that symmetry leaves distinct, and misses further points near the edges by about 1 meV. The crystal's lattice planes lie up to 9.7 Å apart, so each k-point near a band edge was put on a line of 16 across the zone, at right angles to those planes. As a check, the sums were repeated with lines of half as many, and with a Fourier series that is smoother from one line to the next, each time with other random shifts. That changes the given tables of Seebeck coefficients and conductivities by 5% or less, with a coefficient's size taken as at least 86 μV/K and at most 500. Any that it changes by over 5%, or doesn't give, is null, as is an axis's coefficient wherever its conductivity is. So is any mass or power factor that rests on one, or itself changes by over 10%, or whose best doping isn't settled.", "The undoped values hang on the gap, and the coefficient above all on the assumption that electrons and holes have the same relaxation time. At 900 K they hold only for a perfect crystal, since a real one's defects can outnumber so few carriers. At 300 and 600 K so few carriers cross the gap that they aren't given.", "The highest power factor is sought among the dopings of 10¹⁷ to 10²¹ per cm³ that give the coefficient the carriers' own sign, and leave the Fermi level within 0.5 eV of the gap. At 600 K it is still rising at one of those limits."]}, "run_times": {"this_property": ["r²SCAN single point (18 atoms, 20 k-points): 13 s on 4 vCPUs (AMD EPYC).", "r²SCAN single point (18 atoms, 60 k-points): 12 s on 16 vCPUs (AMD EPYC).", "r²SCAN single point with band energies (18 atoms, 20 k-points, bands at 75 k-points): 27 s on 16 vCPUs (AMD EPYC).", "r²SCAN single point with band energies (18 atoms, 20 k-points, bands at 10 k-points): 28 s on 4 vCPUs (AMD EPYC).", "r²SCAN+SOC single point with band energies, 2 runs (18 atoms, 20 k-points): 30 s (bands at 24 k-points) and 39 s (bands at 36 k-points) on 16 vCPUs (AMD EPYC).", "r²SCAN+SOC single point with band energies (18 atoms, 20 k-points, bands at 126 k-points): 6.9 min on 16 vCPUs (Intel Xeon).", "BoltzTraP2, band interpolation and Boltzmann transport, 3 runs (18 atoms, 26 bands): from 12 s (80 irreducible k-points) to 13 s (144 irreducible k-points) on 4 vCPUs (AMD EPYC), summing to 38 s.", "BoltzTraP2, band interpolation and search for valleys (18 atoms, 26 bands, 24 irreducible k-points): 2 s on 4 vCPUs (AMD EPYC).", "Together these used 2.4 vCPU-hours."]}}